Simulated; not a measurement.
{"formula": "CrPt2Zn", "space_group": "I4/mmm", "property": "plasma frequency and Fermi velocity", "method": {"name": "r²SCAN", "program": "The DFT code and BoltzTraP2 26.3.1", "known_error": "In our tests on 28 metals, its plasma frequencies missed the measured ones by 13% in the median and were mostly too high, most of all in the magnets Fe and FeSn, at 1.7 and 2.6 times the measured."}, "notes": ["BoltzTraP2 interpolated the bands from 1092 irreducible k-points. The sums over the Fermi surface are at 300 K, without spin–orbit coupling. The plasma frequency is Drude's, unscreened. All electrons are taken to have one mean free path λ, which isn't calculated. Correlations that make electrons heavier are left out.", "These are the figures of the magnetic order that is given, and can change much with that order.", "The remaining notes are on the crystal's structure and ground state.", "r²SCAN puts the magnetic metals Cr, Fe and Co too low in energy beside many of their compounds, so one that has been made can seem unstable, most of all where that element is among its competing phases.", "r²SCAN can give a metal moments that are too large, or that the real one lacks, and can choose the wrong order."], "values": {"plasma_frequency_eV": 3.58, "rms_fermi_velocity_1e5_m_per_s": 3.58, "resistivity_times_mean_free_path_1e-16_ohm_m2": 18.2, "lowest_plasma_frequency_eV": 2.93, "highest_plasma_frequency_eV": 3.86, "resistivity_times_mean_free_path_along_best_axis_1e-16_ohm_m2": 16.1, "resistivity_times_mean_free_path_along_worst_axis_1e-16_ohm_m2": 24.9}, "structure": {"cell": {"a": 3.949, "c": 7.352}, "sites": [["Cr", "2a", 0, 0, 0], ["Pt", "4d", 0, 0.5, 0.25], ["Zn", "2b", 0, 0, 0.5]], "relaxed_in": "r²SCAN", "starting_structure": "a calculated one from the Alexandria database"}, "ground_state": {"method": "r²SCAN", "program": "dft", "energy_above_hull_meV_per_atom": 32, "magnetic_order": "antiferromagnetic"}, "notes_on_the_results": {"notes": ["The plasma frequency is 3.86 eV in the ab plane and 2.93 along c, with a root mean square of 3.58. On their own k-mesh, these sums have 0.55 states per eV and atom at the Fermi level.", "The resistivity times λ is 16.1 × 10⁻¹⁶ Ω m² in the ab plane and 24.9 along c, with a harmonic mean of 18.2."]}, "run_times": {"this_property": ["r²SCAN single point with band energies, 8 runs (8 atoms, 810 k-points, spin-polarised): from 10 s (bands at 440 k-points) to 43 s (bands at 320 k-points) on 16 vCPUs, summing to 2.8 min.", "BoltzTraP2, band interpolation and Boltzmann transport, 4 runs (8 atoms, 14 bands): from 6 s (75 irreducible k-points) to 19 s (1,092 irreducible k-points) on 4 vCPUs (AMD EPYC), summing to 42 s.", "Together these used 48 vCPU-minutes."]}}